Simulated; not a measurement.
{"formula": "YBiSn2O7", "space_group": "Imma", "property": "Mössbauer parameters", "of": {"nucleus": "119Sn"}, "method": {"name": "r²SCAN", "program": "dft", "known_error": "In our tests its isomer shifts missed 27 measured ones by 0.12 mm/s on average, and its splittings were typically a quarter off, and too large for tin(II)."}, "notes": ["The parameters are for atoms at rest. Velocities are for the γ ray of 23.87 keV. The splitting has the sign of eQVzz, for the excited level's tabulated quadrupole moment Q of −132 mb (Stone, IAEA, INDC(NDS)-0833, 2021). A site's number counts its element's sites in the structure's order.", "The isomer shift is against CaSnO₃ or SnO₂, from the density at the nucleus by a straight line that is fitted to the measured shifts of 27 sites. How well it ranks similar crystals hasn't been tested.", "Spin–orbit coupling is left out, which can move the gradients at and beside Bi and Sn. In our tests it moved some heavy elements' by next to nothing, and Bi's in Bi₂Se₃ by over half.", "The remaining notes are on the crystal's structure and ground state.", "With spin–orbit coupling a gap in r²SCAN is usually too narrow, so it needn't be nearer the real one than the gap without."], "values": {"sites": {"Sn1": {"isomer_shift_mm_per_s": 0.11, "quadrupole_splitting_mm_per_s": -0.64, "Vzz_1e21_V_per_m2": 7.68, "asymmetry": 0.26, "Vzz_axis": "at 60° to its shortest bond (to O)"}, "Sn2": {"isomer_shift_mm_per_s": 0.12, "quadrupole_splitting_mm_per_s": -0.68, "Vzz_1e21_V_per_m2": 8.05, "asymmetry": 0.38, "Vzz_axis": "at 64° to its shortest bond (to O)"}}, "mean_isomer_shift_mm_per_s": 0.12}, "structure": {"cell": {"a": 7.397, "b": 7.455, "c": 10.526}, "sites": [["Y", "4a", 0, 0, 0], ["Bi", "4c", 0.25, 0.25, 0.25], ["Sn", "4b", 0, 0, 0.5], ["Sn", "4d", 0.25, 0.25, 0.75], ["O", "4e", 0, 0.25, 0.1158], ["O", "4e", 0, 0.25, 0.4172], ["O", "4e", 0, 0.25, 0.8344], ["O", "16j", 0.2123, 0.0432, 0.6226]], "relaxed_in": "r²SCAN", "starting_structure": "a calculated one from the Materials Project"}, "ground_state": {"method": "r²SCAN", "program": "dft", "energy_above_hull_meV_per_atom": 9, "magnetic_order": "none"}, "notes_on_the_results": {"notes": ["By Löwdin's projections, Sn1's valence shell holds 0.83 s and 1.49 p electrons, of which the p orbital along the axis of Vzz holds 0.48 electrons, and the two across it 0.51 each on average; Sn2's valence shell holds 0.83 s and 1.49 p electrons, of which the p orbital along the axis of Vzz holds 0.48 electrons, and the two across it 0.51 each on average. These counts move charge from anions to cations, so they compare only between sites with like neighbours, and to about 0.03 electron. In our tests an imbalance of under 0.2 electron followed the gradient poorly. In a few test crystals an s electron was worth about +3.6 mm/s of shift, and a p electron −0.4.", "The remaining notes are on the crystal's structure and ground state.", "Without spin–orbit coupling, a wide gap in r²SCAN of an oxide of Bi is typically within about 10% of the measured edge of absorption."]}, "run_times": {"this_property": ["r²SCAN single point with electric field gradients (22 atoms, 5×5×5 k-mesh): 21 s on 4 vCPUs (AMD EPYC).", "r²SCAN single point (22 atoms, 5×5×5 k-mesh): 27 s on 4 vCPUs (AMD EPYC).", "Together these used 3.2 vCPU-minutes."]}}